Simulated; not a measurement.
{"material": "amorphous SiO₂/largely crystalline HfO₂ with an oxide layer of 75% Sr and 25% B", "family": "dipole layers between amorphous silica and largely crystalline hafnia", "design": {"dopant": "B", "codopant": "Sr", "share": 75}, "added_cations_1e14_per_cm2": {"B": 1.81, "Sr": 5.44}, "method": "Learned potentials made this structure. NEP89 quenched the two films, and PET-MAD relaxed them, and then, with every mass set to 25 u, melted the middle of the stack at 5000 K, held it at 3200 K for 4.5 ps, cooled it to 1400 K in 9 ps and then to 100 K, and relaxed it. r²SCAN at 500 eV (PAW, Γ point, dipole correction) then relaxed it for up to 12 steps, towards 0.12 eV/Å. Atoms tagged 0 stayed where the potentials put them, and those tagged 2 moved as one body. The undoped stacks' and crystalline oxides' values were calculated beforehand in the DFT code, with the same PAW files. A threshold shift is the vacuum step of a blank, which is the same stack with a layer of HfO₂, less this stack's.", "check_against_measurements": "This method missed its check: for six elements, differences between mean shifts were 0.32 V off, where 0.25 was allowed and predicting no change gives 0.44. That supports a large change's direction, and not its size. The other quantities are unchecked. No measured shift was compared for B. Measured with Sr alone, in other stacks: the most negative of five caps of unknown dose (Kirsch et al., Applied Physics Letters, 2008), whose shifts were 0.25 to 0.6 V in size (Sivasubramani et al., VLSI Symposium 2007).", "limits": "There is no silicon channel, gate metal or fixed charge, and the layer was put at the interface by hand. The potentials have no explicit long-range electrostatics. PET-MAD's energies favour large dipoles more than r²SCAN's do, so it probably exaggerates differences between layers. The slab's free faces can set its gap. The melt's height is fixed by an assumed volume for each oxide, which the added thickness mostly repeats.", "note": "This is one small glass. Its step scatters from glass to glass by 0.6 to 1.2 V, depending on the layer, so only the mean of many is a prediction. A state's shares are as the DFT code divides it among the atoms, and another division would give other shares.", "zero_of_the_shifts": "The blank only adds HfO₂ to HfO₂, which should shift nothing, yet its vacuum step lies 0.26 ± 0.05 V from that of the stack with no layer, for an unknown cause. So the zero of these shifts is unsure by about that much, and those from the blank were mostly more negative than the measured ones.", "threshold_shift_of_all_cells_V": {"mean": -0.932, "standard_error": 0.089, "cells": 127, "mean_from_the_stack_with_no_layer": -0.661}, "r2SCAN": {"vacuum_step_hafnia_less_silica_eV": -1.392, "slab_gap_eV": 3.917, "highest_filled_state_shares": {"O": 0.94, "Si": 0.04, "Hf": 0.0, "B": 0.0, "Sr": 0.01}, "lowest_empty_state_shares": {"O": 0.42, "Si": 0.0, "Hf": 0.57, "B": 0.0, "Sr": 0.01}, "threshold_shift_V": 0.424, "largest_force_left_eV_per_angstrom": 0.89, "dopants": {"B": {"effective_coordination_number": 2.93, "oxygen_bond_angstrom": 1.384, "share_of_its_oxygens_on_Si": 0.33, "share_of_its_oxygens_on_Hf": 0.5}, "Sr": {"effective_coordination_number": 5.03, "oxygen_bond_angstrom": 2.51, "share_of_its_oxygens_on_Si": 0.48, "share_of_its_oxygens_on_Hf": 0.56}}, "Si_O_Si_bridges": 42, "oxygens_on_one_Si": 12, "O_O_bonds": 0}, "structure_from_the_learned_potentials": {"cell_angstrom": [10.5, 10.5, 29.0], "elements": "O O O Si O O Si O O Si Si Si O O Si Si O Si O Si O Si Si Si O O Si O Si O O O Si Si O O Si O O Si O O Si O O O O O O O O O O Si O Si Si O O Si O O O O O O O O Si O O O O Hf Hf O O O O O O O O Hf Hf O O Hf O O O Hf O O O O Hf Hf O O O O Hf O Hf O O O Hf O Hf Hf O O O O O Hf Hf Hf O O O Hf Hf O O Hf O Hf O O O Hf O Hf O O O O Hf O Hf O O O B Sr O Sr Sr O B Sr O O O Sr O Sr O", "tags": "01101111001111000100001000001101110101111011110100001100111001111000101021211221222121121211111111222211122221221211122112212211122222112112221111111111111111111", "positions_angstrom": [[9.99, 1.163, 5.374], [6.664, 1.613, 10.686], [4.538, 0.753, 13.105], [6.334, 0.602, 7.164], [9.998, 8.461, 9.394], [8.739, 7.636, 11.619], [0.37, 4.214, 11.168], [2.249, 0.468, 11.762], [8.33, 4.993, 7.867], [7.31, 4.896, 9.131], [10.488, 1.722, 9.239], [4.94, 8.486, 10.03], [10.481, 9.742, 11.643], [0.352, 2.787, 10.413], [10.016, 8.405, 7.755], [2.273, 7.023, 6.984], [2.165, 5.665, 6.086], [9.33, 8.897, 10.815], [5.89, 4.426, 8.45], [10.462, 2.546, 6.163], [2.137, 4.033, 8.155], [7.879, 7.685, 5.941], [2.862, 7.796, 11.764], [8.198, 4.75, 6.25], [9.816, 9.944, 7.254], [5.176, 10.099, 6.612], [4.969, 8.501, 6.834], [7.59, 0.715, 6.145], [7.452, 2.928, 11.393], [7.079, 6.146, 10.092], [8.616, 7.689, 7.378], [3.404, 8.904, 12.833], [10.298, 4.778, 13.429], [1.338, 10.052, 10.772], [2.608, 6.528, 8.509], [7.949, 3.789, 10.109], [9.007, 10.452, 5.929], [0.98, 3.806, 12.723], [3.557, 4.628, 10.334], [7.63, 0.631, 9.869], [4.327, 9.916, 10.584], [3.49, 7.952, 6.389], [7.184, 7.14, 11.377], [2.996, 0.083, 18.07], [8.963, 1.366, 9.424], [2.386, 1.966, 20.192], [8.546, 9.016, 5.177], [9.379, 4.116, 14.543], [6.987, 0.029, 8.529], [0.841, 7.789, 7.033], [8.214, 6.169, 5.407], [1.482, 3.083, 5.802], [6.588, 6.668, 12.769], [1.22, 2.261, 19.077], [6.249, 7.796, 6.096], [5.566, 3.624, 7.051], [2.456, 5.109, 9.339], [8.153, 9.962, 10.808], [0.987, 0.434, 9.471], [2.477, 4.132, 6.57], [10.492, 2.224, 7.746], [8.617, 2.25, 12.264], [4.094, 7.294, 10.837], [6.373, 3.552, 12.381], [1.932, 8.551, 10.657], [5.664, 2.043, 7.364], [4.088, 3.887, 6.423], [4.992, 8.235, 8.423], [3.772, 10.366, 12.099], [6.736, 4.058, 6.003], [1.046, 5.29, 10.206], [9.41, 3.754, 5.82], [3.593, 0.434, 21.809], [8.366, 0.138, 16.098], [2.18, 5.691, 22.294], [10.33, 2.597, 19.911], [2.428, 9.195, 20.165], [8.801, 2.192, 23.774], [8.803, 9.188, 23.775], [2.419, 7.658, 18.029], [1.065, 0.441, 22.009], [6.316, 3.942, 22.009], [0.744, 9.192, 23.821], [6.396, 5.752, 18.311], [10.097, 0.44, 23.401], [0.492, 6.073, 14.152], [5.177, 7.449, 17.911], [2.182, 9.191, 22.294], [7.751, 9.279, 20.162], [8.802, 5.692, 23.776], [9.872, 4.077, 17.511], [9.142, 4.231, 19.557], [5.108, 3.887, 18.082], [7.548, 2.084, 16.028], [8.049, 0.482, 18.189], [0.537, 0.883, 18.487], [6.503, 9.122, 18.43], [6.356, 2.23, 18.645], [8.845, 7.435, 21.817], [3.551, 9.189, 23.767], [8.845, 0.436, 21.818], [0.743, 2.192, 23.822], [1.419, 9.422, 18.285], [6.787, 9.299, 16.413], [3.715, 7.384, 19.627], [6.317, 0.443, 22.009], [3.592, 3.938, 21.811], [1.064, 3.941, 22.006], [4.845, 7.441, 23.396], [10.201, 5.935, 19.383], [7.433, 9.192, 22.302], [2.18, 2.192, 22.294], [10.239, 9.152, 19.541], [5.991, 2.191, 23.822], [2.5, 5.655, 20.093], [8.14, 10.071, 14.257], [7.766, 7.428, 18.261], [4.844, 0.44, 23.394], [10.097, 3.94, 23.4], [8.347, 3.928, 16.274], [7.733, 2.119, 20.165], [1.066, 7.44, 22.008], [6.318, 7.442, 22.011], [3.746, 3.992, 19.646], [4.845, 3.941, 23.395], [5.992, 5.691, 23.823], [7.682, 5.697, 20.132], [3.987, 0.314, 19.731], [2.045, 3.45, 18.321], [7.432, 2.192, 22.301], [3.55, 2.189, 23.764], [3.552, 5.692, 23.766], [0.745, 5.69, 23.82], [10.097, 7.44, 23.4], [9.933, 9.316, 16.74], [9.046, 7.512, 19.772], [3.594, 7.437, 21.809], [4.958, 5.709, 19.791], [4.906, 2.234, 20.017], [8.842, 3.939, 21.818], [7.432, 5.692, 22.303], [5.991, 9.193, 23.822], [9.238, 0.527, 19.738], [2.616, 6.614, 15.075], [9.629, 5.008, 11.943], [4.996, 9.037, 19.888], [0.364, 10.075, 16.008], [4.672, 5.084, 12.248], [10.362, 0.719, 15.456], [3.77, 8.599, 16.0], [6.65, 1.396, 13.629], [5.518, 0.454, 18.282], [1.843, 6.467, 14.024], [10.5, 1.32, 13.152], [7.172, 5.534, 16.299], [1.637, 9.653, 16.091], [2.286, 6.589, 12.668], [1.275, 5.574, 17.399], [7.569, 3.914, 18.293], [7.71, 7.617, 14.763], [6.36, 8.386, 10.741]]}, "structure_after_r2SCAN": {"cell_angstrom": [10.5, 10.5, 29.0], "elements": "O O O Si O O Si O O Si Si Si O O Si Si O Si O Si O Si Si Si O O Si O Si O O O Si Si O O Si O O Si O O Si O O O O O O O O O O Si O Si Si O O Si O O O O O O O O Si O O O O Hf Hf O O O O O O O O Hf Hf O O Hf O O O Hf O O O O Hf Hf O O O O Hf O Hf O O O Hf O Hf Hf O O O O O Hf Hf Hf O O O Hf Hf O O Hf O Hf O O O Hf O Hf O O O O Hf O Hf O O O B Sr O Sr Sr O B Sr O O O Sr O Sr O", "tags": "01101111001111000100001000001101110101111011110100001100111001111000101021211221222121121211111111222211122221221211122112212211122222112112221111111111111111111", "positions_angstrom": [[9.99, 1.163, 5.374], [6.668, 1.581, 10.713], [4.628, 0.596, 13.103], [6.334, 0.602, 7.164], [10.044, 8.355, 9.378], [8.726, 7.549, 11.587], [0.641, 4.163, 11.16], [2.253, 0.425, 11.725], [8.33, 4.993, 7.867], [7.31, 4.896, 9.131], [10.444, 1.732, 9.24], [4.975, 8.49, 10.025], [10.574, 9.524, 11.643], [0.374, 2.75, 10.427], [10.016, 8.405, 7.755], [2.273, 7.023, 6.984], [2.165, 5.665, 6.086], [9.376, 8.792, 10.789], [5.89, 4.426, 8.45], [10.462, 2.546, 6.163], [2.137, 4.033, 8.155], [7.879, 7.685, 5.941], [2.87, 7.769, 11.651], [8.198, 4.75, 6.25], [9.816, 9.944, 7.254], [5.176, 10.099, 6.612], [4.969, 8.501, 6.834], [7.59, 0.715, 6.145], [7.375, 2.918, 11.453], [7.089, 6.267, 9.92], [8.616, 7.689, 7.378], [3.403, 8.839, 12.763], [11.054, 4.306, 13.523], [1.359, 9.998, 10.729], [2.608, 6.528, 8.509], [7.882, 3.888, 10.246], [9.007, 10.452, 5.929], [1.669, 3.73, 12.45], [3.524, 4.658, 10.335], [7.642, 0.637, 9.863], [4.349, 9.917, 10.559], [3.49, 7.952, 6.389], [7.146, 7.117, 11.302], [3.943, -0.702, 17.52], [8.882, 1.524, 9.404], [3.301, 1.232, 19.725], [8.546, 9.016, 5.177], [10.42, 3.189, 14.452], [6.987, 0.029, 8.529], [0.841, 7.789, 7.033], [8.214, 6.169, 5.407], [1.482, 3.083, 5.802], [6.573, 6.529, 12.656], [2.099, 1.554, 18.647], [6.249, 7.796, 6.096], [5.566, 3.624, 7.051], [2.453, 5.124, 9.312], [8.308, 9.954, 10.694], [0.865, 0.396, 9.488], [2.477, 4.132, 6.57], [10.492, 2.224, 7.746], [8.537, 2.322, 12.368], [4.159, 7.266, 10.815], [6.25, 3.477, 12.429], [2.03, 8.55, 10.496], [5.664, 2.043, 7.364], [4.088, 3.887, 6.423], [4.992, 8.235, 8.423], [3.77, 10.327, 12.071], [6.736, 4.058, 6.003], [1.002, 5.299, 10.109], [9.41, 3.754, 5.82], [4.532, -0.275, 21.363], [8.774, -0.567, 15.554], [3.12, 4.982, 21.848], [11.244, 1.868, 19.525], [3.351, 8.514, 19.728], [9.74, 1.483, 23.328], [9.742, 8.479, 23.329], [3.332, 6.935, 17.613], [2.004, -0.268, 21.563], [7.256, 3.233, 21.563], [1.682, 8.483, 23.375], [7.261, 5.059, 17.944], [11.036, -0.269, 22.955], [1.183, 5.491, 14.459], [6.032, 6.71, 17.538], [3.12, 8.481, 21.848], [8.653, 8.552, 19.734], [9.741, 4.983, 23.33], [10.753, 3.287, 17.231], [10.077, 3.534, 19.204], [5.978, 3.22, 17.601], [8.028, 1.506, 16.076], [8.954, -0.432, 17.695], [1.454, 0.156, 18.073], [7.348, 8.39, 18.003], [7.26, 1.55, 18.128], [9.784, 6.726, 21.37], [4.49, 8.479, 23.321], [9.784, -0.273, 21.372], [1.682, 1.482, 23.376], [2.337, 8.696, 17.905], [7.293, 8.56, 15.915], [4.626, 6.656, 19.193], [7.256, -0.266, 21.562], [4.531, 3.229, 21.365], [2.003, 3.232, 21.56], [5.784, 6.732, 22.95], [11.102, 5.251, 18.96], [8.372, 8.483, 21.856], [3.118, 1.483, 21.848], [11.094, 8.4, 18.941], [6.93, 1.482, 23.376], [3.407, 4.945, 19.645], [8.329, 10.223, 13.715], [8.615, 6.727, 17.797], [5.783, -0.269, 22.948], [11.036, 3.231, 22.954], [9.17, 3.206, 16.056], [8.637, 1.346, 19.666], [2.005, 6.731, 21.562], [7.257, 6.733, 21.565], [4.638, 3.269, 19.189], [5.784, 3.231, 22.949], [6.93, 4.981, 23.377], [8.6, 5.053, 19.727], [4.888, -0.369, 19.259], [2.929, 2.742, 17.893], [8.37, 1.483, 21.855], [4.489, 1.48, 23.318], [4.491, 4.983, 23.32], [1.684, 4.98, 23.374], [11.036, 6.731, 22.954], [10.03, 8.218, 15.524], [9.904, 6.797, 19.314], [4.533, 6.727, 21.363], [5.869, 4.967, 19.421], [5.803, 1.547, 19.524], [9.781, 3.23, 21.372], [8.371, 4.982, 21.857], [6.93, 8.484, 23.376], [10.102, -0.199, 19.25], [3.511, 6.193, 14.438], [10.068, 4.8, 12.296], [5.898, 8.347, 19.465], [0.65, 9.019, 15.469], [4.554, 5.001, 12.35], [10.838, -0.184, 15.137], [4.528, 8.189, 15.532], [6.631, 1.463, 13.794], [6.43, -0.248, 17.867], [2.315, 6.18, 13.855], [10.312, 1.001, 13.06], [8.046, 4.786, 15.898], [1.886, 8.56, 15.879], [2.101, 6.636, 12.524], [2.101, 4.887, 17.001], [8.44, 3.294, 18.018], [8.298, 6.786, 14.418], [6.386, 8.453, 10.777]]}, "run_times": ["melt and quench of 2 cells with the learned potential PET-MAD, 64 runs (161 atoms): 2,542 to 6,473 s each on 4 vCPUs (AMD EPYC, Intel Xeon).", "r²SCAN relaxation, 127 runs (161 atoms): 115 to 875 s each on 16 vCPUs (AMD EPYC, Intel Xeon).", "HSE06 single point, 4 runs (161 atoms): 391 to 465 s each on 16 vCPUs (AMD EPYC)."]}